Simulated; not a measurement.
{"formula": "C16H15NOS", "space_group": "P1", "property": "relaxed structure and formation energy", "method": {"name": "r²SCAN+rVV10", "program": "dft", "known_error": "On molecular and organic crystals with hydrogen in our tests, none with a Hubbard U, it put 14 formation energies 0.1 eV per atom below their measured enthalpies, and made volumes 5% too small, on average. Its competing phases and elements may have used any of our builds. Put on one zero, their energies agreed within 0.13 meV per atom in nine of ten, but about one magnetic run in fifty ended in another state."}, "notes": ["The hull is built from a list of measured and predicted phases of these elements, in the same method. Most of those were relaxed by a learned potential and then loosely by DFT, which in a few left the potential's cell as it was.", "The formation energy leaves out zero-point energy, which matters with so much hydrogen.", "The cohesive energy is relative to free atoms, and not to free molecules.", "An organic compound can lie far above the hull and still keep, since its bonds change only over high barriers.", "The groups are judged by their atoms' distances, and leave out bonds to metals.", "A label such as C1 counts that element's sites, in the structure's order.", "The formation energy is relative to graphite, H₂ molecules, O₂ molecules, N₂ molecules and orthorhombic S₈.", "Our list of phases has no other structure of this formula, so none was compared.", "In a crystal of molecules, the gap in r²SCAN+rVV10 was typically 35 to 45% narrower than by G₀W₀ in our tests."], "structure": {"cell": {"a": 6.088, "b": 6.659, "c": 8.44, "alpha": 103, "beta": 94.94, "gamma": 109.94}, "sites": [["C", "1a", 0, 0, 0], ["C", "1a", 0.0222, 0.5587, 0.3701], ["C", "1a", 0.1121, 0.7506, 0.1091], ["C", "1a", 0.1406, 0.8754, 0.9877], ["C", "1a", 0.1866, 0.5207, 0.2728], ["C", "1a", 0.2305, 0.6132, 0.1421], ["C", "1a", 0.283, 0.2179, 0.6227], ["C", "1a", 0.2935, 0.859, 0.869], ["C", "1a", 0.3895, -0.0017, 0.7779], ["C", "1a", 0.454, 0.1849, 0.5026], ["C", "1a", 0.5509, 0.9526, 0.6663], ["C", "1a", 0.6041, 0.3829, 0.8556], ["C", "1a", 0.6578, 0.147, 0.5963], ["C", "1a", 0.7853, 0.3547, 0.7424], ["C", "1a", 0.8983, 0.6898, 0.3387], ["C", "1a", 0.9469, 0.7862, 0.2088], ["H", "1a", 0.1067, 0.0885, 0.578], ["H", "1a", 0.2801, 0.4168, 0.2998], ["H", "1a", 0.2679, 0.3795, 0.6355], ["H", "1a", 0.3445, 0.7152, 0.8508], ["H", "1a", 0.357, 0.5808, 0.0673], ["H", "1a", 0.3618, 0.0447, 0.3945], ["H", "1a", 0.5311, 0.3327, 0.4595], ["H", "1a", 0.5882, 0.5435, 0.8649], ["H", "1a", 0.6595, 0.3755, 0.9801], ["H", "1a", 0.7781, 0.1133, 0.5149], ["H", "1a", 0.7726, 0.7197, 0.4158], ["H", "1a", 0.851, 0.4995, 0.6945], ["H", "1a", 0.9392, 0.3423, 0.8103], ["H", "1a", 0.9916, 0.4844, 0.4718], ["H", "1a", 0.9894, 0.1082, 0.9244], ["O", "1a", 0.5947, 0.7826, 0.6358], ["N", "1a", 0.3653, 0.2082, 0.7899], ["S", "1a", 0.8294, 0.9678, 0.1502]], "relaxed_in": "r²SCAN+rVV10", "before_relaxation": {"source": "a measured one from the Crystallography Open Database", "space_group": "P1", "cell": {"a": 6.214, "b": 6.808, "c": 8.449, "alpha": 102.9, "beta": 94.72, "gamma": 110.26}, "sites": [["C", "1a", 0, 0, 0], ["C", "1a", 0.0107, 0.5579, 0.365], ["C", "1a", 0.107, 0.7549, 0.1081], ["C", "1a", 0.1363, 0.8795, 0.988], ["C", "1a", 0.1741, 0.5233, 0.2681], ["C", "1a", 0.2212, 0.6186, 0.1402], ["C", "1a", 0.2756, 0.2171, 0.6246], ["C", "1a", 0.2899, 0.8654, 0.8678], ["C", "1a", 0.3832, 0.0035, 0.7792], ["C", "1a", 0.4441, 0.1879, 0.503], ["C", "1a", 0.543, 0.9609, 0.6647], ["C", "1a", 0.5923, 0.3831, 0.8555], ["C", "1a", 0.6465, 0.1542, 0.5954], ["C", "1a", 0.7714, 0.3558, 0.7429], ["C", "1a", 0.8924, 0.6885, 0.3348], ["C", "1a", 0.9435, 0.7869, 0.2074], ["H", "1a", 0.1197, 0.1009, 0.5808], ["H", "1a", 0.2534, 0.4332, 0.2909], ["H", "1a", 0.2597, 0.3585, 0.632], ["H", "1a", 0.3293, 0.7402, 0.85], ["H", "1a", 0.3301, 0.5922, 0.0743], ["H", "1a", 0.3605, 0.0606, 0.4075], ["H", "1a", 0.5045, 0.3185, 0.4619], ["H", "1a", 0.581, 0.5264, 0.8637], ["H", "1a", 0.648, 0.3797, 0.9677], ["H", "1a", 0.7568, 0.1298, 0.5206], ["H", "1a", 0.7799, 0.7103, 0.399], ["H", "1a", 0.8365, 0.4869, 0.7031], ["H", "1a", 0.9012, 0.3372, 0.8059], ["H", "1a", 0.9809, 0.4909, 0.4524], ["H", "1a", 0.9989, 0.0935, 0.9319], ["O", "1a", 0.5856, 0.7962, 0.6332], ["N", "1a", 0.3576, 0.2091, 0.7913], ["S", "1a", 0.8297, 0.9665, 0.1507]]}}, "values": {"formation_energy_eV_per_atom": -0.045, "energy_above_hull_meV_per_atom": 196, "cohesive_energy_eV_per_atom": 5.02, "band_gap_eV": 2.05, "gap_is_direct": false, "least_direct_gap_eV": 2.16, "density_g_per_cm3": 1.45, "volume_Å3_per_atom": 9.07, "magnetic_order": "none", "covalent_groups_of_non_metals_per_formula_unit": {"C16H15NOS": 1}, "dimensions_of_bonding": 0, "is_polar": true, "nearest_neighbours_Å": {"C–H": 1.08, "C–O": 1.23, "C–C": 1.35, "C–N": 1.44, "C–S": 1.71}, "neighbours": {"C1": "1 H at 1.08 Å, 1 C at 1.38 Å and 1 S at 1.71 Å (C–C–S 114°)", "C2, C5, C6, C8 and C15": "1 H at 1.08 to 1.09 Å and 2 C at 1.35 to 1.44 Å (C–C–C 118 to 130°)", "C3 and C4": "3 C at 1.38 to 1.44 Å", "C7 and C12": "2 H at 1.09 Å (108 to 109° apart), 1 N at 1.48 Å and 1 C at 1.55 Å (N–C–C 112°)", "C9": "2 C at 1.35 and 1.48 Å and 1 N at 1.44 Å", "C10 and C14": "2 H at 1.09 Å (107 to 108° apart) and 2 C at 1.54 to 1.55 Å (C–C–C 108°)", "C11": "1 O at 1.23 Å and 2 C at 1.48 and 1.51 Å", "C13": "1 H at 1.09 Å and 3 C (1 at 1.51 and 2 at 1.54 Å)", "C16": "2 C at 1.39 and 1.41 Å (122° apart) and 1 S at 1.74 Å", "H1, H2, H3, H4, H5, H6, H7, H8, H9, H10, H11, H12, H13, H14 and H15": "1 C at 1.08 to 1.09 Å", "O": "1 C at 1.23 Å", "N": "3 C (1 at 1.44 and 2 at 1.48 Å)", "S": "2 C at 1.71 and 1.74 Å (92° apart)"}, "lowest_mixture_of_other_formulas": [{"formula": "C", "share_of_atoms": 0.404}, {"formula": "CH4", "space_group": "I-43m", "share_of_atoms": 0.331, "formation_energy_eV_per_atom": -0.258, "structure_is_from": "the Materials Project"}, {"formula": "(NH4)2S", "space_group": "Fm-3m", "share_of_atoms": 0.121, "formation_energy_eV_per_atom": -0.377, "structure_is_from": "OQMD"}, {"formula": "H2O", "space_group": "R-3", "share_of_atoms": 0.088, "formation_energy_eV_per_atom": -1.067, "structure_is_from": "the Materials Project"}, {"formula": "(NH4)2S5", "space_group": "P2_1/c", "share_of_atoms": 0.055, "formation_energy_eV_per_atom": -0.3, "structure_is_from": "the Materials Project"}], "energy_above_that_mixture_meV_per_atom": 196}, "measured": ["Measured at 90 K: a = 6.214 Å, b = 6.808 Å, c = 8.449 Å, α = 102.90°, β = 94.72° and γ = 110.26° (Sonar et al., Acta Crystallographica E, 2003; COD 2202871). The relaxed volume is 4.2% smaller. In the measured cell, the relaxed fractional coordinates put every atom but H within 0.08 Å of its measured place, and every H within 0.21 Å. A measured place of H is often rough, above all where it was found with X-rays, which hardly see H and put it too near the atom that it is bonded to.", "Measured: volume 9.47 Å³/atom (90 K, diffraction)."], "notes_on_the_results": {"notes": ["DFT reaches this structure both by itself and after a learned potential has taken the relaxation's first steps. No distortion of lower symmetry was looked for, except any that an order of spins or orbitals brings, so the crystal may be unstable against one.", "The strongest bonds, judged by their lengths, form separate C₁₆H₁₅ONS groups, and the shortest contact between those is H–H at 2.10 Å. Between atoms other than H it is C–O at 3.31 Å.", "No moments survive from a start with parallel spins.", "The band gap is indirect, from the zone-boundary point k = (0, 0.5, −0.5) to the zone-boundary point k = (0.5, −0.5, 0.5). The least direct gap lies at the zone-boundary point k = (0.5, −0.5, 0). Here k is in the reciprocal axes of the conventional cell."]}, "run_times": {"relaxation_and_ground_state": ["The learned potential PET-MAD, first guess at the structure, which DFT may not use (34 atoms): 39 s on 4 vCPUs (AMD EPYC).", "r²SCAN+rVV10 single point, 2 runs (34 atoms, 36 k-points, spin-polarised): 12 to 13 s each on 16 vCPUs (AMD EPYC).", "r²SCAN+rVV10 relaxation, 5 runs (34 atoms): from 11 s (48 k-points, 2 steps) to 25 s (36 k-points, 11 steps) on 16 vCPUs (AMD EPYC), summing to 85 s.", "r²SCAN+rVV10 single point with band energies, 2 runs (34 atoms, 48 k-points): 13 s (bands at 37 k-points) and 19 s (bands at 130 k-points) on 16 vCPUs (AMD EPYC).", "Together these used 40 vCPU-minutes."]}}